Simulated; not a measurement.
{"material": "amorphous Sb₂₀As₁₀Se₅₃Te₁₇", "nominal_atomic_percent": {"As": 10.0, "Sb": 20.0, "Se": 53.0, "Te": 17.0}, "how_its_cells_were_made": "A learned potential (a NEP) cooled 6 melts of about 100 atoms (starting temperature 1200 K) at 0.7 K/ps, under 0.3 GPa, and another, PET-MAD, annealed them. VASP, in r²SCAN+rVV10 without spin, then relaxed each glass's atoms and volume at 0 K. The melts were cooled under a load, which was chosen to bring six trial glasses near their measured densities. So fast a quench leaves more disorder than a real glass has, and the composition may really crystallise or unmix.", "cells": 6, "density": {"method": "The volume that VASP's r²SCAN+rVV10 gave after the learned potential's quench.", "known_error": "It was about 4% under the measured density in 32 chalcogenide glasses and films.", "g_per_cm3": 5.11}, "thermal_conductivity": {"method": "Calculated by the harmonic theory of Allen and Feldman, in r²SCAN+rVV10 without spin, by our plane-wave PAW DFT code. That relaxed each cell's atoms again at its volume, to 0.003 eV/Å, and found its force constants by perturbation theory, at 300 eV and Γ. They were interpolated to 4×4×4 wavevectors, with the long-ranged forces of the Born charges. Those forces are left out in cells 1, 2, 3 and 4, where the filled and empty levels at that k-point, which may be a defect's, lie within 0.5 eV, and the levels there are smeared by 0.05 eV. A mode's diffusivity sums its couplings to the others by the heat flux, and we gave that sum's delta function a Gaussian's standard deviation of 0.31 to 0.33 meV, which is four spacings of the lower half of the modes. The modes have Bose–Einstein statistics, and the structure is frozen at every temperature. Anharmonicity, the long free paths of sound waves, any electrons' heat and a film's interfaces are left out.", "known_error": "It usually reads low, and it failed its check on changes. For about 35 chalcogenide glasses and films at room temperature, it gave a median of about 0.75 of the measured value, and 0.6 to 1.15 for eight in ten. Most bulk selenides read about 0.7, as did Ge₂Sb₂Te₅, the best-measured film, while one laboratory's films and two Te-rich glasses mostly read high. It followed the changes among bulk Ge–Ga–Se glasses, but among like tellurides it did worse than assuming none. Other temperatures are unchecked, and many such glasses soften or crystallise below 600 K.", "numerical_tests": "In tests on about ten chalcogenide cells, another k-point moved the value at 300 K by up to 4%, and the recommended 500 eV by about 1% at most. Leaving out the Born charges' forces lowered it by 2 to 6%. VASP's force constants, with our own sum, gave 7% more in one cell. Twice the atoms moved GeSe₂'s by −1 ± 3%.", "cautions": ["Some of these results are doubtful; see the notes after them."], "at_300_k_w_per_m_k": 0.153, "its_standard_error_over_the_cells": 0.003, "by_cell_at_300_k_w_per_m_k": {"1": 0.151, "2": 0.147, "3": 0.15, "4": 0.151, "5": 0.165, "6": 0.153}, "thermal_diffusivity_at_300_k_mm2_per_s": 0.119, "by_temperature_w_per_m_k": {"100 K": 0.141, "150 K": 0.148, "200 K": 0.151, "250 K": 0.152, "300 K": 0.153, "400 K": 0.154, "500 K": 0.154, "600 K": 0.154}, "notes_on_the_results": {"cautions": ["In cells 5 and 6, some interpolated modes away from Γ are imaginary, and are left out."]}}, "minimum_thermal_conductivity": {"method": "Cahill and Pohl's formula, for comparison, with the speeds of sound from Voigt's averages of VASP's r²SCAN+rVV10 elastic constants. For those a learned potential proposed how the ions follow a strain.", "known_error": "It reads high. For about 35 chalcogenides, the value at 300 K was a median 1.3 times the measured one, and 1.1 to 2.1 for eight in ten. Such cells' Young's moduli average about 14% under the measured ones, so the speeds are probably a little low.", "longitudinal_and_transverse_speeds_km_per_s": [2.25, 1.18], "at_300_k_w_per_m_k": 0.26, "at_high_temperature_w_per_m_k": 0.26}, "thermodynamics": {"method": "Our harmonic sums over the same r²SCAN+rVV10 modes of our DFT code, at constant volume.", "known_error": "They weren't checked against measurements. They leave out anharmonicity, expansion, the glass transition and the configurational entropy.", "heat_capacity_j_per_g_k": {"100 K": 0.201, "150 K": 0.229, "200 K": 0.242, "250 K": 0.249, "300 K": 0.252, "400 K": 0.256, "500 K": 0.258, "600 K": 0.259}, "vibrational_entropy_at_300_k_j_per_k_and_mole_of_atoms": 45.6, "zero_point_energy_mev_per_atom": 21.8}, "vibrations": {"method": "Our sums over the same harmonic r²SCAN+rVV10 modes and Allen–Feldman diffusivities of our DFT code, with the cells pooled. A participation ratio is 1 where all atoms share a mode's energy equally.", "known_error": "They weren't checked against measurements. In four cells of various glasses, VASP's wavenumbers agreed within about 5 cm⁻¹ (root mean square). So small a cell describes the lowest band poorly, and overstates a localised mode's participation ratio.", "columns": ["per cent of the modes", "their mean diffusivity in mm²/s", "per cent of the conductivity at 300 K", "their mean participation ratio at Γ", "per cent of the infrared intensity at Γ, by the Born charges of cells 5 and 6"], "by_wavenumber_per_cm": {"0 to 20": [3.2, 0.453, 12.7, 0.41, 1.5], "20 to 40": [10.9, 0.271, 25.8, 0.47, 3.5], "40 to 60": [13.0, 0.193, 21.9, 0.48, 5.7], "60 to 80": [13.1, 0.14, 15.8, 0.45, 8.1], "80 to 100": [11.3, 0.102, 9.9, 0.39, 10.9], "100 to 120": [7.6, 0.067, 4.4, 0.27, 12.6], "120 to 140": [4.6, 0.039, 1.5, 0.15, 7.4], "140 to 160": [4.1, 0.026, 0.9, 0.08, 10.8], "160 to 180": [6.1, 0.038, 1.9, 0.13, 11.8], "180 to 200": [7.1, 0.04, 2.3, 0.18, 10.8], "200 to 220": [8.2, 0.027, 1.8, 0.16, 7.6], "220 to 240": [6.0, 0.018, 0.9, 0.11, 5.5], "240 to 260": [3.2, 0.007, 0.2, 0.06, 2.6], "260 to 280": [1.5, 0.003, 0.0, 0.04, 1.0], "280 to 300": [0.1, 0.001, 0.0, 0.02, 0.2]}}, "run_times": ["r²SCAN+rVV10 relaxation, perturbation theory and Allen–Feldman sums in our DFT code, 4 runs (100 atoms): 992 to 1,166 s each on 16 vCPUs (AMD EPYC).", "r²SCAN+rVV10 relaxation, perturbation theory with a field and Allen–Feldman sums in our DFT code, 2 runs (100 atoms): 1,224 to 1,323 s each on 16 vCPUs (AMD EPYC)."]}